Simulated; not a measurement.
{"material": "Nb₂AlC on AlN(0001)", "family": "contacts to nitride semiconductors", "design": {"semiconductor": "AlN", "face": "(0001)", "contact": "Nb2AlC"}, "name": "Nb₂AlC on AlN(0001)", "semiconductor": "AlN", "semiconductor_face": "(0001)", "contact": "Nb2AlC", "contact_structure": "MAX phase", "contact_space_group": "P6_3/mmc", "spin": "none, so any magnetic order is left out", "terminating_element": null, "segregated_element": null, "method": "Periodic cells of alternating semiconductor and contact, each with two interfaces and its own orientation of the contact, which takes the strain. The learned potential PET-MAD chose each cell's endings and arrangement. Our DFT code then relaxed all but the semiconductor's middle in r²SCAN (PAW, 480 eV). A barrier joins r²SCAN's Fermi level to the bulk's HSE06 band edges through the electrostatic potential in that middle, with spin–orbit coupling in the valence edge. It is the named face's, and the interface energy is the mean of that face's and the opposite one's. The interface energy is against the bulk semiconductor and the strained contact, whose strain energy is the learned potential's, at the chemical potentials given, which are in the middle of any range that is left free, and against the pure element for any added atoms. That with no reservoir has each cell at the potentials that favour it least, of those that the two crystals allow. A relaxation has settled once its forces are under 0.12 eV/Å and the next step promises under 0.03 eV, or once they are under 0.35 eV/Å and two steps have gained under 0.03 eV.", "check_against_measurements": {"summary": "This method failed its comparison with measurements on such contacts. Against published electron barriers of 13 contacts on GaN and AlN, it was 1.16 eV off (root mean square), though studies of n-type and p-type layers differ by more than that among themselves. Within one study, the difference between two contacts was 1.00 eV off, which is worse than the 0.42 eV of predicting none. AlGaN₂, BN, most compounds and interface energies are unchecked. That comparison came before the search was made to favour stoichiometric faces, and a rerun of most of its cases was still worse than predicting none. The calculated gaps of GaN and AlN are 3.15 and 5.61 eV, against a measured 3.43 (Liu et al., MRS Proceedings) and 6.02 (Physical Review B 82, 075208, 2010). So these values are this method's, and aren't known to be a real contact's.", "properties": {}}, "notes": ["with one cell, the barrier is that of the arrangement found, and another search could give a different one", "on this polar face the barrier is rough, as the potential's slope in the semiconductor's middle is followed in a straight line to the face", "every interface is clean and at 0 K; the search lets the outer 3 to 4 Å of each crystal mix, which for a reactive metal can take up most or all of the contact, as that may be only 11 Å thick", "the search is short and can miss the lowest arrangement, and the barriers have no image lowering or band bending", "the k-mesh is shifted to leave out the zone's centre, so states at a band's very edge aren't sampled; a negative barrier means that the Fermi level lies in the band, and its size is rough", "VASP supplied the band edges' small steps from the k-mesh to the true extrema, and the spin–orbit shift", "in choosing the cells, any more or less N than a stoichiometric face has was priced at whichever end of the semiconductor's range of chemical potentials favours it least", "the search could add or remove outer atoms, so the element that meets the contact needn't be the one that usually ends this face"], "electron_barrier_eV": 2.03, "hole_barrier_eV": 3.58, "hse06_band_gap_eV": 5.61, "interface_energy_J_per_m2": 1.23, "interface_energy_with_no_reservoir_J_per_m2": 2.03, "values_are": "means over the cells", "cells_without_a_result": 0, "barrier_standard_error_eV": 0.27, "barrier_standard_error_is": "from the 0.27 eV by which such a contact's cells usually scatter", "chemical_potentials_against_the_elements_eV": {"Al": -0.83, "N": -2.43, "Nb": -0.42, "C": -0.83}, "cells": [{"contact_face": "(0001)", "contact_strains_percent": [0.0, 0.0], "area_angstrom2": 25.1, "formula": "C12Al36N27Nb24", "electron_barrier_eV": 2.03, "hole_barrier_eV": 3.58, "interface_energy_J_per_m2": 1.23, "rough_electron_barrier_at_the_opposite_face_eV": 2.94, "k_mesh": [6, 6, 1], "largest_force_eV_per_angstrom": 0.069, "relaxation_settled": true, "thickest_mixed_layer_angstrom": 0.0, "contact_atoms": 45, "contact_atoms_over_3.6_angstrom_from_the_semiconductors": 39, "structure_from_the_learned_potential": {"lattice_angstrom": [[0.0, 5.38, 0.0], [-4.659, -2.69, 0.0], [1.543, 2.694, 48.174]], "species": ["Nb", "Nb", "Nb", "C", "C", "C", "Nb", "Nb", "Nb", "N", "N", "N", "Al", "Al", "Al", "N", "N", "N", "Al", "Al", "Al", "N", "N", "N", "Al", "Al", "Al", "N", "N", "N", "Al", "Al", "Al", "N", "N", "N", "Al", "Al", "Al", "N", "N", "N", "Al", "Al", "Al", "N", "N", "N", "Al", "Al", "Al", "N", "N", "N", "Al", "Al", "Al", "N", "N", "N", "Al", "Al", "Al", "Nb", "Nb", "Nb", "C", "C", "C", "Nb", "Nb", "Nb", "Al", "Al", "Al", "Nb", "Nb", "Nb", "C", "C", "C", "Nb", "Nb", "Nb", "Al", "Al", "Al", "Nb", "Nb", "Nb", "C", "C", "C", "Nb", "Nb", "Nb", "Al", "Al", "Al"], "cartesian_positions_angstrom": [[-3.101, 1.786, -14.883], [-4.654, -0.904, -14.883], [-1.548, 4.475, -14.883], [-3.101, -1.8, -13.617], [-1.548, 0.889, -13.617], [-4.654, 0.889, -13.617], [-3.099, -0.008, -12.374], [-4.652, 2.681, -12.374], [-1.546, 2.681, -12.374], [-1.551, 2.686, -10.254], [-3.103, -0.003, -10.254], [-4.657, 2.686, -10.254], [-3.105, 1.789, -9.661], [-1.552, 4.479, -9.66], [-4.657, -0.9, -9.66], [-1.552, -0.898, -7.778], [-3.106, 1.791, -7.778], [0.0, 1.792, -7.778], [-3.106, -0.002, -7.167], [-1.553, 2.688, -7.167], [0.0, 5.378, -7.167], [-3.106, -0.001, -5.278], [-0.0, -0.001, -5.278], [-1.554, 2.688, -5.278], [-0.0, 1.792, -4.674], [-1.553, 4.482, -4.674], [-3.107, 1.792, -4.674], [0.0, 1.793, -2.781], [-1.553, 4.483, -2.781], [-3.106, 1.793, -2.781], [-3.106, 0.0, -2.193], [0.0, 0.0, -2.193], [-1.553, 2.69, -2.193], [-3.106, 0.0, -0.294], [0.0, 0.0, -0.294], [-1.553, 2.69, -0.294], [0.0, 1.793, 0.294], [-1.553, 4.483, 0.294], [-3.106, 1.793, 0.294], [0.0, 1.793, 2.193], [-1.553, 4.483, 2.193], [-3.106, 1.793, 2.193], [-3.106, 0.0, 2.781], [0.0, 0.0, 2.781], [-1.553, 2.69, 2.781], [-3.106, 0.0, 4.699], [-0.0, 0.0, 4.699], [-1.553, 2.69, 4.699], [0.0, 1.794, 5.254], [-1.553, 4.484, 5.254], [-3.106, 1.794, 5.254], [-4.658, -0.895, 7.184], [-3.105, 1.795, 7.184], [-1.552, -0.895, 7.184], [-3.106, 0.002, 7.722], [0.0, 0.002, 7.722], [-1.553, 2.691, 7.722], [-0.001, 0.001, 9.665], [-1.554, 2.691, 9.665], [-3.107, 0.001, 9.665], [-0.002, 1.795, 10.201], [-3.107, 1.795, 10.201], [-1.554, -0.895, 10.201], [-1.552, 2.693, 12.357], [0.001, 0.003, 12.357], [-3.105, 0.003, 12.357], [-1.553, 0.897, 13.63], [-3.106, -1.793, 13.63], [0.0, 3.587, 13.63], [-4.657, -0.896, 14.863], [-1.552, -0.896, 14.863], [-3.104, 1.794, 14.863], [-1.557, 2.69, 17.107], [-3.11, 0.0, 17.107], [-0.004, 0.0, 17.107], [-3.11, 1.794, 19.346], [-0.004, 1.794, 19.346], [-1.556, -0.896, 19.346], [-3.11, -1.792, 20.59], [-0.004, 3.587, 20.59], [-1.557, 0.897, 20.59], [-1.556, 2.689, 21.831], [-3.108, -0.0, 21.831], [-0.003, -0.0, 21.831], [-3.11, 1.793, 24.073], [-0.004, 1.793, 24.073], [-1.557, -0.897, 24.073], [-1.554, 2.686, 26.314], [-3.107, -0.004, 26.314], [-0.001, 5.376, 26.314], [-3.108, 3.582, 27.558], [-0.002, 3.582, 27.558], [-1.555, 0.892, 27.558], [-3.106, 1.789, 28.799], [0.0, 1.789, 28.799], [-1.553, 4.478, 28.799], [-1.558, 2.685, 31.039], [-3.111, -0.004, 31.039], [-0.005, -0.004, 31.039]]}, "structure_relaxed_in_r2scan": {"lattice_angstrom": [[0.0, 5.38, 0.0], [-4.659, -2.69, 0.0], [1.556, 2.687, 48.218]], "species": ["Nb", "Nb", "Nb", "C", "C", "C", "Nb", "Nb", "Nb", "N", "N", "N", "Al", "Al", "Al", "N", "N", "N", "Al", "Al", "Al", "N", "N", "N", "Al", "Al", "Al", "N", "N", "N", "Al", "Al", "Al", "N", "N", "N", "Al", "Al", "Al", "N", "N", "N", "Al", "Al", "Al", "N", "N", "N", "Al", "Al", "Al", "N", "N", "N", "Al", "Al", "Al", "N", "N", "N", "Al", "Al", "Al", "Nb", "Nb", "Nb", "C", "C", "C", "Nb", "Nb", "Nb", "Al", "Al", "Al", "Nb", "Nb", "Nb", "C", "C", "C", "Nb", "Nb", "Nb", "Al", "Al", "Al", "Nb", "Nb", "Nb", "C", "C", "C", "Nb", "Nb", "Nb", "Al", "Al", "Al"], "cartesian_positions_angstrom": [[-3.112, 1.796, -14.804], [-4.665, -0.894, -14.804], [-1.559, 4.486, -14.804], [-3.107, -1.793, -13.548], [-1.554, 0.897, -13.548], [-4.66, 0.897, -13.548], [-3.104, -0.002, -12.341], [-4.657, 2.688, -12.341], [-1.551, 2.688, -12.341], [-1.551, 2.689, -10.213], [-3.104, -0.001, -10.213], [-4.657, 2.688, -10.213], [-3.105, 1.792, -9.662], [-1.552, 4.482, -9.662], [-4.658, -0.898, -9.662], [-1.552, -0.897, -7.754], [-3.105, 1.793, -7.754], [0.001, 1.793, -7.754], [-3.105, -0.001, -7.172], [-1.552, 2.689, -7.172], [0.001, 5.379, -7.172], [-3.106, -0.0, -5.267], [0.0, -0.0, -5.267], [-1.553, 2.689, -5.267], [0.0, 1.793, -4.684], [-1.553, 4.483, -4.684], [-3.106, 1.793, -4.684], [0.0, 1.793, -2.781], [-1.553, 4.483, -2.781], [-3.106, 1.793, -2.781], [-3.106, 0.0, -2.193], [0.0, 0.0, -2.193], [-1.553, 2.69, -2.193], [-3.106, 0.0, -0.294], [0.0, 0.0, -0.294], [-1.553, 2.69, -0.294], [0.0, 1.793, 0.294], [-1.553, 4.483, 0.294], [-3.106, 1.793, 0.294], [0.0, 1.793, 2.193], [-1.553, 4.483, 2.193], [-3.106, 1.793, 2.193], [-3.106, 0.0, 2.781], [0.0, 0.0, 2.781], [-1.553, 2.69, 2.781], [-3.106, 0.0, 4.682], [-0.001, 0.0, 4.682], [-1.554, 2.69, 4.682], [-0.001, 1.793, 5.265], [-1.554, 4.483, 5.265], [-3.107, 1.793, 5.265], [-4.66, -0.896, 7.168], [-3.107, 1.793, 7.168], [-1.554, -0.896, 7.168], [-3.107, 0.0, 7.752], [-0.001, 0.0, 7.752], [-1.554, 2.69, 7.752], [-0.002, 0.0, 9.655], [-1.555, 2.69, 9.655], [-3.108, 0.0, 9.655], [-0.002, 1.794, 10.261], [-3.108, 1.794, 10.261], [-1.555, -0.896, 10.261], [-1.552, 2.688, 12.55], [0.001, -0.002, 12.55], [-3.105, -0.002, 12.55], [-1.555, 0.897, 13.789], [-3.108, -1.793, 13.789], [-0.002, 3.587, 13.789], [-4.665, -0.894, 15.022], [-1.559, -0.894, 15.022], [-3.112, 1.796, 15.022], [-1.556, 2.69, 17.249], [-3.109, 0.001, 17.249], [-0.003, 0.001, 17.249], [-3.11, 1.794, 19.478], [-0.004, 1.794, 19.478], [-1.557, -0.896, 19.478], [-3.107, -1.794, 20.724], [-0.001, 3.585, 20.724], [-1.554, 0.896, 20.724], [-1.55, 2.687, 21.97], [-3.103, -0.003, 21.97], [0.003, -0.003, 21.97], [-3.105, 1.791, 24.202], [0.0, 1.791, 24.202], [-1.552, -0.899, 24.202], [-1.55, 2.686, 26.439], [-3.103, -0.003, 26.439], [0.003, 5.376, 26.439], [-3.107, 3.585, 27.682], [-0.002, 3.585, 27.682], [-1.554, 0.896, 27.682], [-3.112, 1.794, 28.927], [-0.006, 1.794, 28.927], [-1.559, 4.484, 28.927], [-1.554, 2.688, 31.157], [-3.107, -0.002, 31.157], [-0.001, -0.002, 31.157]]}}], "notes_on_the_results": {"notes": ["the search could add or remove atoms at the chemical potentials given, as if from a reservoir, and the interface energy includes what that gained; had the two crystals been their only source, with pure elements left over, the same cells would give 2.03 J/m², or less if those elements reacted in turn"]}, "run_times": ["structure search with the learned potential PET-MAD, 2 runs (99 to 231 atoms): 640 to 1,227 s each on 16 vCPUs (AMD EPYC).", "r²SCAN relaxation in our DFT code (99 atoms): 229 s on 16 vCPUs (Intel Xeon).", "r²SCAN single point in our DFT code (99 atoms): 369 s on 16 vCPUs (Intel Xeon)."]}